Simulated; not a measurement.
{"formula": "TeO2", "space_group": "P4_12_12", "property": "an insulator's quasiparticle gap, as photoemission measures it", "method": {"name": "G₀W₀, starting from the crystal as relaxed in r²SCAN", "program": "dft", "settings": {"start": "PBE"}, "as_run": ["G₀W₀ from PBE, by the DFT code, on the structure that r²SCAN relaxed in the DFT code, with the screening's full dependence on frequency and without spin–orbit coupling or phonons."], "by_quantity": ["band gap, least direct gap: G₀W₀ from PBE"], "in_general": "One step of many-body perturbation theory corrects a starting functional's band edges for screened exchange and correlation. Excitons, phonons and spin–orbit coupling, which usually lower absorption edges, are left out. Started from r²SCAN it averaged 0.1 eV above 24 simple solids' measured gaps, and started from HSE06 0.3, scattering by 0.2. From r²SCAN, shallow filled d levels left gaps too narrow, by 1.4 eV in CuCl and 0.5 in ZnO, probably partly because our basis is incomplete. The DFT code calculates the quasiparticle levels. Our own scripts extrapolate them in plane waves and k-points, interpolate the corrections onto the crystal's denser bands, and for heavy atoms may estimate spin–orbit coupling from its effect in r²SCAN.", "caveats": ["One step of GW depends on its start. From PBE it usually leaves gaps too narrow, most with shallow filled d levels, or where it more than doubles PBE's gap."]}, "notes": ["G₀W₀ from PBE, by the DFT code, on the structure that r²SCAN relaxed in the DFT code, with the screening's full dependence on frequency and without spin–orbit coupling or phonons."], "caution": "Some of these results are doubtful; see the notes after them.", "values": {"band_gap_by_G₀W₀_from_PBE_in_eV": 4.36, "least_direct_gap_by_G₀W₀_from_PBE_in_eV": 4.44, "excess_of_the_least_direct_gap_over_the_band_gap_by_G₀W₀_from_PBE_in_eV": 0.07}, "structure": {"cell": {"a": 4.845, "c": 7.704}, "sites": [["Te", "4a", 0.0299, 0.0299, 0], ["O", "8b", 0.1388, 0.262, 0.184]], "relaxed_in": "r²SCAN", "starting_structure": "a measured one from the Crystallography Open Database"}, "notes_on_the_results": {"notes": ["Band gap by G₀W₀: 4.36 eV, indirect, from a point near k = (0.36, 0, 0) to a point near k = (0.25, 0.25, 0). The least direct gap is 4.44 eV, at a point near k = (0.24, 0.24, 0). Here k is in the reciprocal axes of the conventional cell.", "In PBE, G₀W₀'s two edge states lie 3.03 eV apart. With bare exact exchange in place of PBE's exchange and correlation they would lie 10.9 eV apart, so screening takes back 6.5 eV. The quasiparticles' weights Z are 0.76 at the top and 0.80 at the bottom.", "Convergence: 32 k-points, with the screening and the empty bands cut off at 100 eV, give an unconverged 4.08 eV. Extrapolating the mesh, from 16 and 32 points, changes that by +0.01 eV. Extrapolating the basis, by runs with harder PAW files and cutoffs of up to 260 eV on a coarser mesh, and by a remainder that is fitted to higher cutoffs in small cells, changes it by +0.27 eV. An edge lies between the mesh's points, where the correction is interpolated. The numerical error is about ±0.08 eV, mostly from the basis.", "Spin–orbit coupling narrows r²SCAN's gap by 0.09 eV."], "on_the_method": {"caveats": ["An edge lies between the mesh's points, where the correction is interpolated. The numerical error is about ±0.08 eV, mostly from the basis."], "uncertainty_of_the_calculation": {"band gap": "0.08 eV"}}}, "run_times": {"this_calculation": ["G₀W₀@PBE quasiparticle energies with their ground state, 6 runs (12 atoms): from 21 s (4 k-points, 467 bands, 100 eV screening cutoff) to 18 min (4 k-points, 1,777 bands, 260 eV screening cutoff) on 4 vCPUs (AMD EPYC), summing to 27 min.", "r²SCAN single point with band energies, 2 runs (12 atoms, 75 k-points): 4 s (bands at 5 k-points) and 5 s (bands at 3 k-points) on 4 vCPUs (AMD EPYC).", "r²SCAN+SOC single point with band energies (12 atoms, 75 k-points, with a search for the band edges over many further k-points): 7 s on 16 vCPUs (AMD EPYC).", "Together these used 1.9 vCPU-hours."]}}